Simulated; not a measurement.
{"step": "MoO2(C2H5)Cl* → MoO2Cl* + C2H5*", "face": "Mo(110)", "about": "Part of a network of reactions for the thermal atomic layer deposition of Mo on itself. The slab was cut from the crystal at rev-vdW-DF2's lattice (a = 3.149 Å), and is 6.7 Å thick, with its lowest 50% of atoms held. In rev-vdW-DF2's tests of this slab with Cl, CO and an adatom, a finer k-mesh than the energies' moved an energy of adsorption by up to 0.03 eV (1.5%), a wider cell (where the site was the same) by 0.02 eV (0.8%), and more held layers by 0.02 eV (0.9%), where the percentages are of those energies' mean size. ", "method": "Plane-wave PAW DFT in our DFT code. rev-vdW-DF2 made the structures and vibrations, from starts that learned potentials proposed, and r²SCAN+rVV10, optB88-vdW and RPBE are single points on those structures. optB88-vdW is close kin to rev-vdW-DF2, so their agreement shows little, and RPBE has no dispersion, so it binds large fragments too weakly. A star marks what is adsorbed. Each fragment is alone in its cell on a clean face, where a film that grows is crowded and rough. Energies are electronic, with no zero-point energy unless they say so. The slab is Mo64, with its lowest 32 atoms held, in a cell of 1.12 nm² by 25 Å, with a dipole correction. Its k-mesh is 2×2 shifted for structures and 3×3 for energies, which are extrapolated from a Gaussian smearing of 0.2 eV. Each energy had a search for lower electronic states. rev-vdW-DF2's also tested for a magnet, and the other methods have spin only where it found one. Wavenumbers are with the slab held still, so by the reduced mass the stretch of a bond to one of its atoms is too low, by up to about half where that atom is much the lighter. Reactants and products are each at their lowest found, and apart, from runs that aren't among those timed here. Atoms count as bonded within 1.22 times the sum of their covalent radii plus 0.1 Å, and hollows of different stacking aren't told apart.", "search": "The learned potential PET-MAD began 18 scans and 40 guesses with the bonds half made, and refined the lowest, which it also tried at 24 other places. Another learned potential climbed from 32 copies of the lowest tops. DFT tried 2 of the lowest paths, and a lower one may exist. Moves between sites and conformers are taken to be faster than the step. One calculator jumped between all these structures, which is the likely cause of any warning on its trajectory's energy.", "known_errors": ["Against 15 barriers of small molecules on Ru, Rh, Ir and NiAl, derived from measurements (three are those of functionals that match molecular beams, one of them RPBE), the mean absolute error was 0.41 eV (46% of the mean size) in rev-vdW-DF2, 0.50 (55%) in r²SCAN+rVV10, 0.35 (39%) in optB88-vdW and 0.16 (18%) in RPBE. On average rev-vdW-DF2 put the 7 from the gas 0.56 eV (77%) too low, the 5 splittings on the surface 0.29 eV (31%) too low and the 3 recombinations 0.28 eV (22%) too high. In rev-vdW-DF2, 29 differences between them of over 0.2 eV (0.87 on average) were 58% off, and 86% had the right sign. So rev-vdW-DF2 missed our pass mark (0.2 eV and 25%, with differences under 50% off and 85% right in sign). RPBE met it. Trends between faces are barely tested. No measured case had a halogen, a precursor or a large ligand, or was on Mo or a silicide.", "In all 26 whole reactions that were checked against tabulated enthalpies (of metal halides, carbonyls and RuO₄), all four methods put the way from the gaseous precursor to the film too far uphill, by a mean 1.6 to 1.9 eV a molecule (47% to 57% of the mean size). Their spread doesn't show this error, and how it's shared among the steps is unknown.", "A random 162 steps were searched again on PET-MAD alone, about three times as hard and from another seed. In rev-vdW-DF2 its top was over 0.1 eV lower (about 14% of a typical barrier) in 24, and that much higher in 11. Only 10 of the lower ones were converged saddles that lead to the products, and those were at most 0.5 eV lower.", "As a test of the program alone, VASP made r²SCAN+rVV10 single points on the same structures for 1099 steps of smaller fragments without spin. Its barriers differed from our DFT code's by a mean 0.004 eV (0.6% of their mean size), and by at most 0.03."], "outcome": "The top is a saddle that was converged on DFT's forces, with a negative curvature along its mode. DFT relaxations from its two sides gave the structures before and after it. Those could stop at 0.05 eV/Å, so either may be a shelf and no true minimum.", "top_above_the_reactants_eV": {"rev-vdW-DF2": 0.36, "r²SCAN+rVV10": 0.41, "optB88-vdW": 0.35, "RPBE": 0.38, "range": "0.06 eV, 16% of their mean size (0.06 eV without RPBE)"}, "reaction_energy_eV": {"rev-vdW-DF2": -0.35, "r²SCAN+rVV10": -0.38, "optB88-vdW": -0.32, "RPBE": -0.38, "range": "0.06 eV, 17% of their mean size (0.06 eV without RPBE)", "signs": "agree"}, "rates": {"about": "By transition-state theory, at kT/h over the highest in free energy of the top and the two sides, with no tunnelling, diffusion or count of equivalent paths. Where two fragments meet, a constant is per site, and is to be multiplied by both coverages. The adsorbate's atoms vibrate harmonically on a rigid slab, with imaginary modes and those under 50 cm⁻¹ raised to that, which understates the entropy of what is loosely bound.", "°C": [200, 300, 400], "forward": {"rev-vdW-DF2_zero_point_change_to_the_top_eV": -0.02, "rev-vdW-DF2_prefactor_over_the_top_at_300_°C_per_s": "3.5e+12", "log10_rate_constant_per_s": {"rev-vdW-DF2": [8.8, 9.5, 10.0], "r²SCAN+rVV10": [8.4, 9.1, 9.6], "optB88-vdW": [9.0, 9.6, 10.1], "RPBE": [8.6, 9.3, 9.8], "range": [0.6, 0.5, 0.5], "range_without_RPBE": [0.6, 0.5, 0.5]}}, "backward": {"rev-vdW-DF2_zero_point_change_to_the_top_eV": 0.01, "rev-vdW-DF2_prefactor_over_the_top_at_300_°C_per_s": "6.9e+12", "log10_rate_constant_per_s": {"rev-vdW-DF2": [5.2, 6.5, 7.5], "r²SCAN+rVV10": [4.3, 5.8, 6.9], "optB88-vdW": [5.6, 6.9, 7.8], "RPBE": [4.6, 6.1, 7.1], "range": [1.3, 1.1, 0.9], "range_without_RPBE": [1.3, 1.1, 0.9]}}}, "in_rev-vdW-DF2": {"apart": {"MoO2(C2H5)Cl*": "Mo to 4 Mo; C to 1 Mo; H to 1 Mo; Cl to 3 Mo; O to 3 Mo (×2)", "MoO2Cl*": "Mo to 4 Mo; Cl to 1 Mo; O to 3 Mo (×2)", "C2H5*": "C to 3 Mo; H to 1 Mo (×3); C to 1 Mo"}, "along_the_path": {"before": {"eV_against_the_top_on_the_structures_mesh": -0.13, "parting_Mo1–C2_Å": 2.65, "bonded": "Mo to 4 Mo; C to 2 Mo; Cl to 2 Mo; O to 2 Mo; O to 3 Mo"}, "top": {"eV_against_the_top_on_the_structures_mesh": 0.0, "parting_Mo1–C2_Å": 3.25, "bonded": "Mo to 4 Mo; C to 2 Mo; H to 1 Mo; Cl to 2 Mo; O to 2 Mo; O to 3 Mo"}, "after": {"eV_against_the_top_on_the_structures_mesh": -0.06, "parting_Mo1–C2_Å": 3.62, "bonded": "Mo to 4 Mo; C to 2 Mo; H to 1 Mo; Cl to 2 Mo; O to 3 Mo (×2)"}}, "at_the_top": {"bonds_to_the_slab_Å": {"Mo1–Mo(s)": [2.47, 2.54, 2.7, 3.03], "C2–Mo(s)": [2.29, 2.46], "H3–Mo(s)": [2.06], "Cl9–Mo(s)": [2.66, 2.7], "O10–Mo(s)": [2.08, 2.12], "O11–Mo(s)": [2.1, 2.15, 2.19]}, "own_bonds_Å": {"C2–H3": 1.15, "C2–C5": 1.53, "Mo1–Cl9": 2.52, "Mo1–O10": 2.03, "Mo1–O11": 2.13}, "bader_charge_e": -2.42, "bader_charges_e": {"Mo1": 0.85, "C2": -0.36, "C5": 0.01, "Cl9": -0.62, "O10": -1.08, "O11": -1.1}, "work_function_eV": {"clean": 4.84, "with_it": 4.24}, "d_band_centre_of_the_bonded_atoms_when_clean_eV": -0.21, "largest_move_of_a_slab_atom_Å": 0.18, "wavenumbers_cm-1": "26i 76 87 113 143 147 196 208 229 238 247 292 330 370 379 382 464 479 533 852 957 965 1129 1179 1338 1375 1398 1440 2452 2709 2779 2929 3018", "structure_Å": "Mo1 0.00 0.00 1.87; C2 2.95 -1.35 2.09; H3 4.08 -1.13 2.12; H4 2.61 -0.49 2.71; C5 2.74 -2.65 2.88; H6 3.35 -2.69 3.80; H7 1.69 -2.79 3.15; H8 3.06 -3.56 2.30; Cl9 0.14 2.47 2.35; O10 -2.00 -0.15 1.54; O11 0.16 -2.08 1.44; Mo(s) -1.11 -1.28 -0.02; Mo(s) -2.05 1.34 0.09; Mo(s) 1.71 -1.21 0.17; Mo(s) 0.85 1.41 0.02; Mo(s) 4.38 -1.23 0.09; Mo(s) -0.20 3.91 0.09; Mo(s) -0.12 -3.74 0.09"}}, "run_times": ["a search for a fragment's poses with the learned potential PET-MAD (75 atoms): 904 s on 16 vCPUs (Intel Xeon).", "a search for a step's saddles with the learned potential PET-MAD (75 atoms): 1,171 s on 16 vCPUs (AMD EPYC).", "rev-vdW-DF2 search for a saddle and its ends in our DFT code, with the learned potential PET-MAD choosing the steps (75 atoms): 572 s on 16 vCPUs (AMD EPYC).", "rev-vdW-DF2 relaxation of a slab in our DFT code (64 atoms): 29 s on 16 vCPUs (AMD EPYC).", "rev-vdW-DF2 single point on a slab in our DFT code, with a search for lower electronic states, 3 runs (64 to 75 atoms): 20 to 396 s each on 16 vCPUs (AMD EPYC).", "r²SCAN+rVV10 single point on a slab in our DFT code, with a search for lower electronic states, 2 runs (64 to 75 atoms): 166 to 215 s each on 16 vCPUs (AMD EPYC).", "optB88-vdW single point on a slab in our DFT code, with a search for lower electronic states, 2 runs (64 to 75 atoms): 41 to 85 s each on 16 vCPUs (AMD EPYC, Intel Xeon).", "RPBE single point on a slab in our DFT code, with a search for lower electronic states, 2 runs (64 to 75 atoms): 45 to 94 s each on 16 vCPUs (AMD EPYC, Intel Xeon).", "searches for saddles and their ends with a learned potential, and not DFT (75 atoms): 16 s on one shared H100.", "rev-vdW-DF2 force constants of an adsorbate by finite differences in our DFT code, 2 runs (75 atoms): 729 to 1,225 s each on 16 vCPUs (AMD EPYC, Intel Xeon)."]}